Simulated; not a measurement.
{"formula": "Y2Cu16Zn", "space_group": "R3m", "property": "plasma frequency and Fermi velocity", "method": {"name": "r²SCAN", "program": "The DFT code and BoltzTraP2 26.3.1", "known_error": "In our tests on 28 metals, its plasma frequencies missed the measured ones by 13% in the median and were mostly too high, most of all in the magnets Fe and FeSn, at 1.7 and 2.6 times the measured."}, "notes": ["BoltzTraP2 interpolated the bands from 4879 irreducible k-points. The sums over the Fermi surface are at 300 K, without spin–orbit coupling. The plasma frequency is Drude's, unscreened. All electrons are taken to have one mean free path λ, which isn't calculated. Correlations that make electrons heavier are left out."], "structure": {"cell": {"a": 8.467, "c": 12.41}, "sites": [["Y", "3a", 0, 0, 0], ["Y", "3a", 0, 0, 0.311], ["Cu", "3a", 0, 0, 0.5535], ["Cu", "9b", 0.1663, 0.8337, 0.4852], ["Cu", "9b", 0.1673, 0.8327, 0.1398], ["Cu", "9b", 0.1669, 0.8331, 0.8315], ["Cu", "18c", 0, 0.2959, 0.6515], ["Zn", "3a", 0, 0, 0.7502]], "relaxed_in": "r²SCAN", "starting_structure": "a calculated one from the Alexandria database"}, "values": {"plasma_frequency_eV": 4.67, "rms_fermi_velocity_1e5_m_per_s": 4.88, "resistivity_times_mean_free_path_1e-16_ohm_m2": 11.7, "lowest_plasma_frequency_eV": 4.5, "highest_plasma_frequency_eV": 5.0, "resistivity_times_mean_free_path_along_best_axis_1e-16_ohm_m2": 10.6, "resistivity_times_mean_free_path_along_worst_axis_1e-16_ohm_m2": 12.4}, "ground_state": {"method": "r²SCAN", "program": "dft", "energy_above_hull_meV_per_atom": 10, "magnetic_order": "none"}, "notes_on_the_results": {"notes": ["The plasma frequency is 4.50 eV in the ab plane and 5.00 along c, with a root mean square of 4.67. On their own k-mesh, these sums have 0.48 states per eV and atom at the Fermi level.", "The resistivity times λ is 12.4 × 10⁻¹⁶ Ω m² in the ab plane and 10.6 along c, with a harmonic mean of 11.7."]}, "run_times": {"this_property": ["r²SCAN single point with band energies, 25 runs (19 atoms, 196 k-points): from 34 s (bands at 50 k-points) to 3.4 min (bands at 448 k-points) on 16 vCPUs, summing to 54 min.", "BoltzTraP2, band interpolation and Boltzmann transport, 5 runs (19 atoms, 8 bands): from 4 s (50 irreducible k-points) to 31 s (1,794 irreducible k-points) on 4 vCPUs (AMD EPYC), summing to 52 s.", "BoltzTraP2, band interpolation and Boltzmann transport (19 atoms, 8 bands, 4,879 irreducible k-points): 92 s on 32 vCPUs (Intel Xeon).", "Together these used 15 vCPU-hours."]}}